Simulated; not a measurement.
{"material": "amorphous Ga₂Si₂O₇ on Si", "family": "amorphous insulators on silicon, germanium and other cubic channels", "design": {"channel": "Si", "host": "Ga", "guest": "Si", "share": 0.5, "nitrogen": 0}, "what": "one periodic stack of amorphous Ga₂Si₂O₇ and Si(001), with two interfaces", "formula": "Ga24O100Si112", "method": "A stack is periodic, with two abrupt interfaces on Si(001), and has no native oxide, interlayer, hydrogen or fixed charge. The insulator has just enough extra anions to take the electrons of the faces' cut bonds. The insulator was melted and quenched between the faces by the learned potential PET-MAD, with every mass set to 25 u, under restraints that keep the channel whole, its back bonds free of anions, the anions apart and the film unpolarised. Then r²SCAN relaxed it for up to about eight steps at one k-point, with the channel's inner planes held, and lined up the two sides by the potentials at their atoms. The insulator's edges are medians over 6 cells of the glass alone, which PET-MAD quenched and r²SCAN relaxed. They are from PBE0 with 1/ε∞ of exact exchange, in one snapshot of PET-MAD's zero-point and 300 K vibrations. The channel's edges are HSE06's at r²SCAN's lattice, with the valence edge raised as spin–orbit coupling raises r²SCAN's. The code is our DFT code, but for the channel's lattice and spin–orbit shift and the glass's ε∞, which are VASP's.", "check_against_measurements": {"summary": "This method failed its check, against internal photoemission from one group on 12 channels and photoemission from seven groups on silicon. Between channels, a change in the insulator's conduction edge over the channel's valence edge was 0.68 eV off (root mean square), where 0.5 was allowed and predicting no change gives 0.70. A change of insulator was 0.69 eV off for electrons, against 0.64, and 0.87 for holes, against 0.92. Without silica, both were about twice as far off as predicting no change. Against internal photoemission, the conduction edges of insulators other than silica lay 0.5 eV too low on silicon, on average, and 0.5 eV too high on germanium. Barriers for holes were 0.7 eV too high on average, and Al₂O₃'s and HfO₂'s on silicon 0.9 to 2.3 eV too high. Nine of the alloy channels weren't compared, SiGe among them. The channel's gap, which the barrier for electrons subtracts, is unchecked, as are the density, the permittivity and the bonds.", "properties": {}}, "caveats": ["The potential feels no long-range field, and it sets where the ions near the interface end up, and so the interface's dipole. Melting eight pairs again in r²SCAN moved their mean barriers by up to 0.7 eV, and the standard errors leave that out.", "A stack has a gap if r²SCAN gives it over 0.3 eV at its one k-point. The others are averaged in, and the mean is unsound if they are the majority.", "By our own rule, a cell is partly crystallised if its cations' strongest Bragg peak is over half a perfect crystal's. Glassy ones have 0.15 to 0.4 of it, and some lie between.", "The hybrid's gaps of these glasses can miss those of real films by about 2 eV either way. Silica's is 9.9 eV against a measured 8.9 (Afanas'ev and Stesmans, 2000)."], "against_photoemission": "This very pair wasn't compared. In the check's Si₀.₆Hf₀.₄O₂ on Si, the insulator's conduction edge over the channel's valence edge is 0.28 eV above one group's measured value, and the barrier for holes is 1.22 eV above one group's measured value. In the check's SiO₂ on Si, the insulator's conduction edge over the channel's valence edge is 0.11 eV below the median of 3 series of measurements (whose values span 0.2 eV), and the barrier for holes is 1.13 eV above the median of 5 series of measurements (whose values span 0.5 eV). This design may miss by another amount.", "this_stack": {"electron_barrier_ev": null, "hole_barrier_ev": null, "r2scan_gap_at_one_k_point_ev": 0.036}, "mean_of_all_stacks": {"electron_barrier_ev": null, "hole_barrier_ev": null, "percent_with_a_gap": 40.0}, "partly_crystallised": false, "strongest_bragg_peak_of_the_cations": 0.194, "mean_atom_of_the_channel_faces": {"bonds_to_insulator_anions": 2.0, "bonds_to_insulator_cations": 0.0, "bonds_along_the_face": 0.0, "share_with_under_four_bonds": 0.0}, "largest_force_left_ev_angstrom": 0.069, "quench_ps": 13.8, "structure_from_learned_potential": {"lattice_angstrom": [[10.88, 0.0, 0.0], [0.0, 10.88, 0.0], [0.0, 0.0, 32.906]], "sites_fractional": [["Si", 0.979, 0.9766, 0.4146], ["Si", 0.2666, 0.2804, 0.4153], ["Si", 0.0244, 0.5154, 0.4119], ["Si", 0.222, 0.7295, 0.4081], ["Si", 0.525, 0.0089, 0.4086], ["Si", 0.724, 0.2218, 0.4174], ["Si", 0.4802, 0.4803, 0.4133], ["Si", 0.7804, 0.7641, 0.4091], ["Si", 0.1295, 0.3764, 0.3701], ["Si", 0.371, 0.125, 0.3755], ["Si", 0.1175, 0.8754, 0.3699], ["Si", 0.376, 0.6242, 0.3718], ["Si", 0.6241, 0.3691, 0.3742], ["Si", 0.8736, 0.1248, 0.3747], ["Si", 0.6348, 0.872, 0.3687], ["Si", 0.8816, 0.6191, 0.3698], ["Si", 0.9989, 0.2484, 0.3321], ["Si", 0.2492, 0.0015, 0.3318], ["Si", 0.9991, 0.7484, 0.3286], ["Si", 0.2525, 0.5016, 0.3294], ["Si", 0.4969, 0.2481, 0.3318], ["Si", 0.7552, 0.0036, 0.3297], ["Si", 0.5008, 0.7493, 0.3307], ["Si", 0.7473, 0.4958, 0.3317], ["Si", 0.125, 0.125, 0.2893], ["Si", 0.375, 0.375, 0.2893], ["Si", 0.125, 0.625, 0.2893], ["Si", 0.375, 0.875, 0.2893], ["Si", 0.625, 0.125, 0.2893], ["Si", 0.875, 0.375, 0.2893], ["Si", 0.625, 0.625, 0.2893], ["Si", 0.875, 0.875, 0.2893], ["Si", 0.0, 0.0, 0.248], ["Si", 0.25, 0.25, 0.248], ["Si", 0.0, 0.5, 0.248], ["Si", 0.25, 0.75, 0.248], ["Si", 0.5, 0.0, 0.248], ["Si", 0.75, 0.25, 0.248], ["Si", 0.5, 0.5, 0.248], ["Si", 0.75, 0.75, 0.248], ["Si", 0.125, 0.375, 0.2066], ["Si", 0.375, 0.125, 0.2066], ["Si", 0.125, 0.875, 0.2066], ["Si", 0.375, 0.625, 0.2066], ["Si", 0.625, 0.375, 0.2066], ["Si", 0.875, 0.125, 0.2066], ["Si", 0.625, 0.875, 0.2066], ["Si", 0.875, 0.625, 0.2066], ["Si", 0.0, 0.25, 0.1653], ["Si", 0.25, 0.0, 0.1653], ["Si", 0.0, 0.75, 0.1653], ["Si", 0.25, 0.5, 0.1653], ["Si", 0.5, 0.25, 0.1653], ["Si", 0.75, 0.0, 0.1653], ["Si", 0.5, 0.75, 0.1653], ["Si", 0.75, 0.5, 0.1653], ["Si", 0.125, 0.125, 0.124], ["Si", 0.375, 0.375, 0.124], ["Si", 0.125, 0.625, 0.124], ["Si", 0.375, 0.875, 0.124], ["Si", 0.625, 0.125, 0.124], ["Si", 0.875, 0.375, 0.124], ["Si", 0.625, 0.625, 0.124], ["Si", 0.875, 0.875, 0.124], ["Si", 0.9965, 0.0031, 0.0806], ["Si", 0.2492, 0.2533, 0.0822], ["Si", 0.999, 0.4985, 0.0826], ["Si", 0.2499, 0.7555, 0.0831], ["Si", 0.5005, 0.9969, 0.0822], ["Si", 0.7464, 0.2536, 0.0801], ["Si", 0.4985, 0.4968, 0.0827], ["Si", 0.7518, 0.753, 0.0829], ["Si", 0.1267, 0.381, 0.0397], ["Si", 0.3708, 0.1216, 0.0427], ["Si", 0.1281, 0.879, 0.0404], ["Si", 0.3769, 0.629, 0.0441], ["Si", 0.6133, 0.374, 0.0374], ["Si", 0.8731, 0.1315, 0.037], ["Si", 0.6322, 0.8778, 0.0401], ["Si", 0.8725, 0.6236, 0.0425], ["Si", 0.02, 0.2417, 0.9971], ["Si", 0.2262, 0.0297, 0.998], ["Si", 0.0215, 0.7288, 0.0039], ["Si", 0.2339, 0.5328, 0.0017], ["Si", 0.5024, 0.2197, 0.9967], ["Si", 0.7284, 0.0254, 0.9956], ["Si", 0.524, 0.727, 0.0036], ["Si", 0.7279, 0.5216, 0.0004], ["O", 0.6589, 0.7297, 0.7799], ["O", 0.3215, 0.4869, 0.6016], ["O", 0.1931, 0.4613, 0.5231], ["O", 0.2785, 0.0019, 0.9535], ["O", 0.981, 0.2824, 0.5165], ["O", 0.3059, 0.4846, 0.9611], ["O", 0.5123, 0.0056, 0.927], ["O", 0.9898, 0.2935, 0.951], ["O", 0.023, 0.3527, 0.8068], ["O", 0.3698, 0.96, 0.643], ["O", 0.2635, 0.2917, 0.8158], ["Si", 0.6435, 0.0056, 0.6817], ["Si", 0.0089, 0.9172, 0.7903], ["O", 0.8978, 0.6563, 0.6488], ["O", 0.0064, 0.8691, 0.602], ["Si", 0.4855, 0.723, 0.538], ["O", 0.2124, 0.7672, 0.6544], ["Ga", 0.9788, 0.1328, 0.736], ["O", 0.1872, 0.4124, 0.75], ["Si", 0.1657, 0.1662, 0.6647], ["O", 0.6222, 0.1302, 0.9904], ["O", 0.2479, 0.0277, 0.8681], ["O", 0.08, 0.5561, 0.8394], ["Si", 0.9681, 0.4615, 0.8347], ["O", 0.4287, 0.0868, 0.5756], ["Si", 0.1506, 0.3076, 0.7845], ["O", 0.6207, 0.1139, 0.4247], ["Ga", 0.4912, 0.288, 0.6834], ["Si", 0.3824, 0.015, 0.6879], ["O", 0.9575, 0.7997, 0.9661], ["O", 0.4271, 0.235, 0.9546], ["O", 0.5422, 0.5424, 0.4531], ["Ga", 0.1715, 0.4976, 0.5765], ["Ga", 0.9518, 0.9957, 0.6367], ["O", 0.0595, 0.9406, 0.9098], ["O", 0.1723, 0.1454, 0.6159], ["O", 0.1797, 0.3688, 0.9047], ["O", 0.7284, 0.2251, 0.9125], ["O", 0.4047, 0.8186, 0.8898], ["O", 0.9376, 0.7901, 0.8011], ["Si", 0.7383, 0.907, 0.9079], ["Ga", 0.8264, 0.3488, 0.5045], ["O", 0.0395, 0.0933, 0.6778], ["O", 0.4531, 0.1647, 0.8736], ["O", 0.4038, 0.8117, 0.5101], ["O", 0.6301, 0.9506, 0.6369], ["O", 0.3799, 0.4205, 0.701], ["Si", 0.0971, 0.0327, 0.873], ["O", 0.2797, 0.6895, 0.7273], ["O", 0.0346, 0.0311, 0.4558], ["O", 0.1254, 0.6229, 0.4223], ["Si", 0.4444, 0.4773, 0.5743], ["O", 0.7716, 0.9783, 0.951], ["O", 0.8761, 0.8701, 0.4248], ["O", 0.1575, 0.312, 0.6753], ["Si", 0.5474, 0.4834, 0.8663], ["Ga", 0.3092, 0.8758, 0.8511], ["O", 0.9855, 0.4478, 0.4539], ["O", 0.039, 0.7268, 0.709], ["Si", 0.6552, 0.6033, 0.4788], ["Ga", 0.9713, 0.4305, 0.649], ["O", 0.2557, 0.5977, 0.8918], ["O", 0.2992, 0.0201, 0.4811], ["Ga", 0.2602, 0.055, 0.5771], ["O", 0.4388, 0.5617, 0.7787], ["Si", 0.3592, 0.8897, 0.4726], ["Si", 0.0455, 0.3043, 0.9056], ["O", 0.06, 0.1725, 0.885], ["O", 0.4255, 0.5861, 0.5399], ["Si", 0.1725, 0.6853, 0.6917], ["Si", 0.906, 0.751, 0.6872], ["Ga", 0.7239, 0.5199, 0.5646], ["O", 0.9242, 0.9951, 0.7588], ["O", 0.7683, 0.2674, 0.4609], ["O", 0.5332, 0.6248, 0.8547], ["O", 0.3778, 0.9233, 0.7243], ["O", 0.1196, 0.1857, 0.7592], ["Ga", 0.098, 0.3798, 0.4902], ["Ga", 0.405, 0.2975, 0.8426], ["Si", 0.4953, 0.8547, 0.9248], ["Ga", 0.4973, 0.689, 0.807], ["O", 0.1256, 0.6296, 0.9877], ["O", 0.791, 0.3586, 0.5605], ["Ga", 0.1704, 0.7986, 0.6027], ["Si", 0.6586, 0.7566, 0.7291], ["O", 0.6606, 0.4836, 0.8963], ["Si", 0.2245, 0.4162, 0.7031], ["Ga", 0.0419, 0.2273, 0.5711], ["O", 0.4119, 0.4252, 0.8887], ["Ga", 0.6125, 0.1271, 0.893], ["O", 0.8781, 0.2634, 0.7245], ["O", 0.0427, 0.6916, 0.9032], ["O", 0.8074, 0.4602, 0.9647], ["O", 0.458, 0.3322, 0.5574], ["Si", 0.2878, 0.47, 0.9129], ["O", 0.1551, 0.1359, 0.5399], ["Ga", 0.7816, 0.2369, 0.5998], ["O", 0.4789, 0.9165, 0.4439], ["Si", 0.1407, 0.6587, 0.8684], ["O", 0.8476, 0.531, 0.8169], ["Si", 0.7687, 0.2567, 0.6925], ["O", 0.7299, 0.4959, 0.5028], ["O", 0.1203, 0.1334, 0.9898], ["O", 0.7506, 0.1098, 0.6811], ["O", 0.6392, 0.321, 0.704], ["Ga", 0.9369, 0.7063, 0.5971], ["O", 0.6499, 0.9008, 0.7168], ["O", 0.8783, 0.8898, 0.6724], ["O", 0.3965, 0.8286, 0.8035], ["O", 0.2853, 0.1284, 0.6907], ["O", 0.816, 0.3181, 0.6483], ["O", 0.5817, 0.5058, 0.5925], ["O", 0.6988, 0.9995, 0.8721], ["O", 0.6347, 0.1757, 0.5888], ["O", 0.1421, 0.8982, 0.7697], ["Si", 0.4944, 0.2202, 0.5885], ["Ga", 0.2883, 0.8363, 0.7596], ["Si", 0.9814, 0.8174, 0.918], ["O", 0.2663, 0.7999, 0.4483], ["O", 0.2577, 0.8935, 0.5702], ["O", 0.0511, 0.3816, 0.5968], ["O", 0.634, 0.8057, 0.9181], ["O", 0.7363, 0.6803, 0.4467], ["O", 0.547, 0.3778, 0.8312], ["O", 0.027, 0.9975, 0.832], ["O", 0.0992, 0.6516, 0.5846], ["O", 0.6235, 0.6243, 0.9871], ["Ga", 0.3706, 0.1033, 0.9214], ["O", 0.8017, 0.7109, 0.7215], ["Ga", 0.4917, 0.932, 0.6063], ["O", 0.1736, 0.5385, 0.6807], ["O", 0.4486, 0.7921, 0.9669], ["Ga", 0.4278, 0.5834, 0.7263], ["O", 0.5143, 0.7913, 0.5797], ["O", 0.5164, 0.0923, 0.6922], ["Ga", 0.1558, 0.0995, 0.4854], ["O", 0.917, 0.129, 0.5975], ["O", 0.3745, 0.3801, 0.4269], ["O", 0.187, 0.2535, 0.4578], ["O", 0.1795, 0.7755, 0.8427], ["Ga", 0.8202, 0.682, 0.7962], ["O", 0.832, 0.6413, 0.5625], ["O", 0.4451, 0.2638, 0.6325], ["O", 0.941, 0.3924, 0.881], ["O", 0.6131, 0.6994, 0.5128], ["O", 0.5553, 0.6754, 0.707], ["Ga", 0.7664, 0.3807, 0.9186], ["O", 0.855, 0.8285, 0.8933]]}, "structure_after_r2scan": {"lattice_angstrom": [[10.88, 0.0, 0.0], [0.0, 10.88, 0.0], [0.0, 0.0, 32.906]], "sites_fractional": [["Si", 0.9783, 0.976, 0.4148], ["Si", 0.2667, 0.2821, 0.4164], ["Si", 0.0267, 0.5204, 0.4131], ["Si", 0.2206, 0.7337, 0.408], ["Si", 0.5254, 0.0097, 0.4117], ["Si", 0.7228, 0.2233, 0.4174], ["Si", 0.4783, 0.4807, 0.4138], ["Si", 0.7806, 0.7645, 0.4112], ["Si", 0.129, 0.3779, 0.3711], ["Si", 0.3704, 0.1238, 0.3769], ["Si", 0.1149, 0.876, 0.3688], ["Si", 0.3749, 0.6255, 0.3723], ["Si", 0.6224, 0.37, 0.3741], ["Si", 0.8729, 0.1251, 0.3749], ["Si", 0.6326, 0.8713, 0.3709], ["Si", 0.8802, 0.62, 0.371], ["Si", 0.9991, 0.249, 0.3324], ["Si", 0.2493, 0.0018, 0.332], ["Si", 0.997, 0.7472, 0.3289], ["Si", 0.2523, 0.5018, 0.33], ["Si", 0.4958, 0.247, 0.3324], ["Si", 0.7533, 0.0017, 0.3308], ["Si", 0.501, 0.7497, 0.3312], ["Si", 0.7475, 0.4963, 0.3321], ["Si", 0.125, 0.125, 0.2893], ["Si", 0.375, 0.375, 0.2893], ["Si", 0.125, 0.625, 0.2893], ["Si", 0.375, 0.875, 0.2893], ["Si", 0.625, 0.125, 0.2893], ["Si", 0.875, 0.375, 0.2893], ["Si", 0.625, 0.625, 0.2893], ["Si", 0.875, 0.875, 0.2893], ["Si", 0.0, 0.0, 0.248], ["Si", 0.25, 0.25, 0.248], ["Si", 0.0, 0.5, 0.248], ["Si", 0.25, 0.75, 0.248], ["Si", 0.5, 0.0, 0.248], ["Si", 0.75, 0.25, 0.248], ["Si", 0.5, 0.5, 0.248], ["Si", 0.75, 0.75, 0.248], ["Si", 0.125, 0.375, 0.2066], ["Si", 0.375, 0.125, 0.2066], ["Si", 0.125, 0.875, 0.2066], ["Si", 0.375, 0.625, 0.2066], ["Si", 0.625, 0.375, 0.2066], ["Si", 0.875, 0.125, 0.2066], ["Si", 0.625, 0.875, 0.2066], ["Si", 0.875, 0.625, 0.2066], ["Si", 0.0, 0.25, 0.1653], ["Si", 0.25, 0.0, 0.1653], ["Si", 0.0, 0.75, 0.1653], ["Si", 0.25, 0.5, 0.1653], ["Si", 0.5, 0.25, 0.1653], ["Si", 0.75, 0.0, 0.1653], ["Si", 0.5, 0.75, 0.1653], ["Si", 0.75, 0.5, 0.1653], ["Si", 0.125, 0.125, 0.124], ["Si", 0.375, 0.375, 0.124], ["Si", 0.125, 0.625, 0.124], ["Si", 0.375, 0.875, 0.124], ["Si", 0.625, 0.125, 0.124], ["Si", 0.875, 0.375, 0.124], ["Si", 0.625, 0.625, 0.124], ["Si", 0.875, 0.875, 0.124], ["Si", 0.9973, 0.003, 0.0811], ["Si", 0.2477, 0.2536, 0.0827], ["Si", 0.9982, 0.4993, 0.0829], ["Si", 0.2507, 0.7541, 0.0834], ["Si", 0.5004, 0.9966, 0.083], ["Si", 0.7471, 0.2525, 0.0806], ["Si", 0.4988, 0.4971, 0.0831], ["Si", 0.7516, 0.7521, 0.0833], ["Si", 0.1236, 0.3798, 0.0399], ["Si", 0.3705, 0.1214, 0.0441], ["Si", 0.1292, 0.879, 0.0412], ["Si", 0.3755, 0.6262, 0.044], ["Si", 0.6159, 0.375, 0.0387], ["Si", 0.8719, 0.1285, 0.0376], ["Si", 0.63, 0.8759, 0.041], ["Si", 0.8719, 0.6237, 0.0425], ["Si", 0.0167, 0.2394, 0.9979], ["Si", 0.2262, 0.0302, 0.9996], ["Si", 0.0214, 0.7304, 0.0054], ["Si", 0.2305, 0.5301, 0.0023], ["Si", 0.506, 0.2215, 0.0005], ["Si", 0.7263, 0.0217, 0.9971], ["Si", 0.5224, 0.7263, 0.0045], ["Si", 0.7277, 0.5215, 0.0008], ["O", 0.6431, 0.7233, 0.7802], ["O", 0.3109, 0.4841, 0.6026], ["O", 0.1845, 0.4565, 0.525], ["O", 0.2766, 0.0064, 0.9543], ["O", 0.9725, 0.2827, 0.5172], ["O", 0.296, 0.4811, 0.9608], ["O", 0.5143, 0.0051, 0.9302], ["O", 0.9838, 0.2865, 0.9515], ["O", 0.0151, 0.3464, 0.8075], ["O", 0.3621, 0.9392, 0.6462], ["O", 0.2538, 0.284, 0.8159], ["Si", 0.6314, 0.9973, 0.6811], ["Si", 0.9932, 0.9097, 0.7903], ["O", 0.8812, 0.651, 0.6513], ["O", 0.9899, 0.863, 0.6031], ["Si", 0.4742, 0.7136, 0.5379], ["O", 0.1837, 0.7677, 0.6575], ["Ga", 0.9678, 0.1243, 0.7359], ["O", 0.1767, 0.4035, 0.7498], ["Si", 0.1555, 0.1568, 0.6647], ["O", 0.6221, 0.1284, 0.9936], ["O", 0.2346, 0.0239, 0.8631], ["O", 0.0654, 0.5524, 0.8402], ["Si", 0.9562, 0.4557, 0.8341], ["O", 0.4156, 0.0771, 0.578], ["Si", 0.1406, 0.2995, 0.7845], ["O", 0.6207, 0.116, 0.4266], ["Ga", 0.4805, 0.2808, 0.6834], ["Si", 0.3717, 0.0039, 0.6894], ["O", 0.9592, 0.8022, 0.9676], ["O", 0.4303, 0.24, 0.9586], ["O", 0.5419, 0.5451, 0.4528], ["Ga", 0.1593, 0.4909, 0.5781], ["Ga", 0.9386, 0.9892, 0.638], ["O", 0.0569, 0.9375, 0.9093], ["O", 0.161, 0.133, 0.6163], ["O", 0.1687, 0.3626, 0.9049], ["O", 0.7202, 0.2231, 0.9158], ["O", 0.3951, 0.8254, 0.8915], ["O", 0.9224, 0.7826, 0.8014], ["Si", 0.7346, 0.9031, 0.9088], ["Ga", 0.8184, 0.3482, 0.5056], ["O", 0.027, 0.0879, 0.6784], ["O", 0.4475, 0.1602, 0.8764], ["O", 0.3878, 0.7946, 0.509], ["O", 0.6193, 0.9401, 0.6367], ["O", 0.3693, 0.4127, 0.7014], ["Si", 0.087, 0.0277, 0.871], ["O", 0.2675, 0.6839, 0.728], ["O", 0.037, 0.0308, 0.4554], ["O", 0.1263, 0.6285, 0.4249], ["Si", 0.4325, 0.468, 0.575], ["O", 0.7663, 0.9733, 0.9525], ["O", 0.8759, 0.8709, 0.4268], ["O", 0.1493, 0.3025, 0.6756], ["Si", 0.5339, 0.4748, 0.8665], ["Ga", 0.2987, 0.8718, 0.8513], ["O", 0.9851, 0.4523, 0.4547], ["O", 0.0227, 0.7078, 0.7132], ["Si", 0.6525, 0.6042, 0.4798], ["Ga", 0.9582, 0.4243, 0.649], ["O", 0.2474, 0.5902, 0.8905], ["O", 0.2985, 0.0181, 0.4893], ["Ga", 0.247, 0.0469, 0.5756], ["O", 0.4257, 0.5528, 0.7784], ["Si", 0.3578, 0.8918, 0.4747], ["Si", 0.0345, 0.2977, 0.9051], ["O", 0.0474, 0.1668, 0.8841], ["O", 0.4207, 0.5741, 0.5397], ["Si", 0.1566, 0.677, 0.6938], ["Si", 0.8949, 0.7427, 0.6897], ["Ga", 0.7098, 0.5119, 0.5661], ["O", 0.9091, 0.9884, 0.759], ["O", 0.7679, 0.2726, 0.4603], ["O", 0.5127, 0.6157, 0.8555], ["O", 0.3689, 0.9209, 0.7282], ["O", 0.1076, 0.1768, 0.7601], ["Ga", 0.0917, 0.3774, 0.4908], ["Ga", 0.3945, 0.2865, 0.843], ["Si", 0.4907, 0.8551, 0.9256], ["Ga", 0.4845, 0.6794, 0.8071], ["O", 0.124, 0.6297, 0.9898], ["O", 0.779, 0.3514, 0.5613], ["Ga", 0.1541, 0.7927, 0.6044], ["Si", 0.6436, 0.7501, 0.7297], ["O", 0.6479, 0.4771, 0.8963], ["Si", 0.2145, 0.4077, 0.7029], ["Ga", 0.0293, 0.2212, 0.5711], ["O", 0.4009, 0.4145, 0.8896], ["Ga", 0.6113, 0.1236, 0.8932], ["O", 0.8644, 0.2536, 0.7255], ["O", 0.0389, 0.6869, 0.9054], ["O", 0.8022, 0.4607, 0.9639], ["O", 0.4418, 0.3221, 0.5588], ["Si", 0.2769, 0.4636, 0.9125], ["O", 0.1425, 0.1311, 0.5402], ["Ga", 0.7695, 0.2297, 0.6003], ["O", 0.4831, 0.9265, 0.4501], ["Si", 0.1306, 0.6532, 0.8687], ["O", 0.8372, 0.5232, 0.8146], ["Si", 0.757, 0.247, 0.6927], ["O", 0.7223, 0.4947, 0.5045], ["O", 0.1195, 0.133, 0.9924], ["O", 0.7398, 0.1001, 0.681], ["O", 0.627, 0.31, 0.705], ["Ga", 0.9221, 0.6999, 0.5995], ["O", 0.6388, 0.8932, 0.7166], ["O", 0.8738, 0.8829, 0.6759], ["O", 0.3838, 0.8185, 0.8043], ["O", 0.2725, 0.1153, 0.6911], ["O", 0.8029, 0.3098, 0.6491], ["O", 0.569, 0.4927, 0.5945], ["O", 0.6984, 0.997, 0.8731], ["O", 0.6201, 0.1707, 0.5925], ["O", 0.1265, 0.8904, 0.7696], ["Si", 0.4794, 0.2118, 0.5902], ["Ga", 0.2745, 0.83, 0.7609], ["Si", 0.9794, 0.8148, 0.919], ["O", 0.2652, 0.8203, 0.4444], ["O", 0.2463, 0.8844, 0.5725], ["O", 0.0424, 0.3725, 0.5978], ["O", 0.6275, 0.8033, 0.9175], ["O", 0.7394, 0.6827, 0.4499], ["O", 0.5355, 0.3686, 0.8316], ["O", 0.0076, 0.9898, 0.8321], ["O", 0.0847, 0.6432, 0.5879], ["O", 0.6225, 0.6243, 0.9884], ["Ga", 0.3777, 0.1086, 0.9266], ["O", 0.7892, 0.7032, 0.7246], ["Ga", 0.478, 0.9216, 0.607], ["O", 0.1652, 0.5319, 0.6812], ["O", 0.4463, 0.7916, 0.968], ["Ga", 0.4144, 0.5763, 0.726], ["O", 0.4973, 0.7812, 0.58], ["O", 0.5052, 0.0829, 0.6921], ["Ga", 0.1559, 0.0992, 0.4855], ["O", 0.9053, 0.1235, 0.5984], ["O", 0.3737, 0.3814, 0.429], ["O", 0.187, 0.2537, 0.4591], ["O", 0.1689, 0.7704, 0.8434], ["Ga", 0.8101, 0.6722, 0.7912], ["O", 0.814, 0.6359, 0.5662], ["O", 0.4261, 0.2561, 0.6338], ["O", 0.9291, 0.387, 0.8809], ["O", 0.6045, 0.6976, 0.5138], ["O", 0.5426, 0.6679, 0.7071], ["Ga", 0.7597, 0.3797, 0.9179], ["O", 0.8509, 0.8229, 0.8956]]}, "definitions": "The barrier for holes is the channel's valence edge less the insulator's, and that for electrons is the insulator's conduction edge less the channel's. By our own rule, the glass's valence edge passes over one filled level for every 20 anions, which in oxides usually puts it 0.2 to 0.7 eV under the highest, and with nitrogen can put it further. Its conduction edge passes over up to as many empty levels that are spread over fewer than ten atoms.", "notes_on_the_results": {"why_null": "Most of this design's stacks have no gap, so charge can cross their interfaces and pin the line-up. The mean barriers are left null, as are those of each stack with no gap."}, "run_times": ["r²SCAN and HSE06 on the channel's crystal in our DFT code (8 atoms): 26 s on 16 vCPUs (Intel Xeon).", "melt, quench and vibrations of the glass with PET-MAD, 6 runs (121 atoms): 2,472 to 2,570 s each on 4 vCPUs (AMD EPYC).", "r²SCAN relaxation of the glass in our DFT code, 6 runs (121 atoms): 271 to 536 s each on 16 vCPUs (AMD EPYC, Intel Xeon).", "levels of the glass in our DFT code, once with HSE06 and twice with dielectric-dependent PBE0, 6 runs (121 atoms): 306 to 722 s each on 16 vCPUs (AMD EPYC).", "melt and quench of the insulator on the channel with PET-MAD, 10 runs (236 atoms): 532 to 1,524 s each on 16 vCPUs (AMD EPYC, Intel Xeon).", "r²SCAN relaxation of the stack in our DFT code, 10 runs (236 atoms): 128 to 621 s each on 16 vCPUs (AMD EPYC, Intel Xeon)."]}